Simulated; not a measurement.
{"formula": "Ca11Zn6Sb12", "space_group": "C2/m", "property": "orbital make-up of the electronic states", "method": {"name": "r²SCAN+rVV10, with Löwdin's projections of the states", "program": "our DFT code", "known_error": "In our tests on 61 crystals, our DFT code and VASP agreed within 0.05 eV on a centre and 1 point on a share nine times in ten, but another choice of orbitals often changes a share by 10 to 60% of itself, and typically moves a centre by 0.1 eV, or by 0.3 for an early metal's d and 0.7 for a metal's p."}, "notes": ["Our DFT code projects the states on free atoms' orbitals, made orthogonal by Löwdin's method, and our own script averages over energy, so counts and shares are approximate.", "A shell's centre is the mean energy of the middle 80% of its filled states, over all its element's atoms, and its marks are the means around their 10% and 90% points. Its count includes its share of the bonds, so a formally empty shell has one too.", "In our tests against measurement (in arXiv:1505.05245 and arXiv:2007.11150), r²SCAN put the d states of Zn and Cd 1.6 to 3.2 eV too high.", "Energies are from the valence-band top, and states are counted down to −17 eV. A shell may have gaps between its marks, so its centre is a mean and needn't be a level. Weight in a distant band can pull a mark far out, and the centre too.", "The shares of the highest filled and the lowest empty state are means over any states that are degenerate with them. Those within 0.3 eV can differ, since a flatter band nearby can outweigh that state.", "The rest of the states lies in shells that aren't named, such as most elements' outer s, or in no orbital, as between the atoms. Most metals' empty p shells aren't projected on, so their neighbours' counts and shares take in part of that weight.", "The empty d shell of Ca is projected on for the shares, and not for the counts.", "The d shell of Ca is wide enough to take in part of the neighbours' states, so its weight in the filled states can be too high.", "These states are calculated without spin–orbit coupling, which would split Sb 5p, and could mix or swap the make-up of the band edges.", "The remaining notes are on the crystal's structure and ground state.", "The ground state's band edges weren't searched for again with spin–orbit coupling, so its gap with that may be too wide. The ground state's two gaps alone don't show whether spin–orbit coupling has inverted the bands.", "With spin–orbit coupling a gap in r²SCAN+rVV10 is usually too narrow, unless the bands are inverted, so it needn't be nearer the real one than the gap without."], "caution": "The crystal's structure or ground state is in some doubt; see the notes after the results.", "values": {"filled_shells": {"Zn 3d": {"electrons_per_atom": 10.0, "centre_eV": -7.72, "lower_mark_eV": -8.0, "upper_mark_eV": -7.5}, "Sb 5s": {"electrons_per_atom": 1.8, "centre_eV": -9.38, "lower_mark_eV": -10.6, "upper_mark_eV": -6.0}, "Sb 5p": {"electrons_per_atom": 4.7, "centre_eV": -2.41, "lower_mark_eV": -4.7, "upper_mark_eV": -1.0}}, "shares_within_0.3_eV_of_the_valence_band_top_percent": {"Sb 5p": 85, "Ca 3d": 10, "Zn 3d": 1, "the rest": 3}, "shares_within_0.3_eV_of_the_conduction_band_bottom_percent": {"Ca 3d": 45, "Sb 5p": 31, "Sb 5s": 3, "the rest": 20}, "shares_of_the_highest_filled_state_percent": {"Sb 5p": 93, "Ca 3d": 3, "Zn 3d": 2, "the rest": 3}, "shares_of_the_lowest_empty_state_percent": {"Ca 3d": 45, "Sb 5p": 37, "Sb 5s": 3, "the rest": 15}}, "structure": {"cell": {"a": 31.09, "b": 4.494, "c": 11.941, "beta": 109.8}, "sites": [["Ca", "2a", 0, 0, 0], ["Ca", "4i", 0.019, 0, 0.6801], ["Ca", "4i", 0.1151, 0, 0.5063], ["Ca", "4i", 0.1261, 0, 0.0181], ["Ca", "4i", 0.2006, 0, 0.342], ["Ca", "4i", 0.2789, 0, 0.1344], ["Zn", "4i", 0.2171, 0, 0.672], ["Zn", "4i", 0.4009, 0, 0.2571], ["Zn", "4i", 0.4537, 0, 0.7547], ["Sb", "4i", 0.0886, 0, 0.233], ["Sb", "4i", 0.1478, 0, 0.7828], ["Sb", "4i", 0.2946, 0, 0.863], ["Sb", "4i", 0.308, 0, 0.465], ["Sb", "4i", 0.4535, 0, 0.118], ["Sb", "4i", 0.4549, 0, 0.4993]], "relaxed_in": "r²SCAN+rVV10", "starting_structure": "a guess, made by putting other elements into another crystal's structure, and relaxing or resizing it with learned potentials"}, "ground_state": {"method": "r²SCAN+rVV10", "program": "our DFT code", "energy_above_hull_meV_per_atom": 0, "magnetic_order": "none"}, "notes_on_the_results": {"notes": ["The remaining notes are on the crystal's structure and ground state.", "In r²SCAN+rVV10, a gap as narrow as this crystal's is often half the real one, or less."]}, "run_times": {"this_property": ["Our DFT code, r²SCAN+rVV10 single point with density of states, 2 runs (29 atoms, 147 k-points, 845-point k-mesh for the density of states): 7.2 to 9.2 min each on 16 vCPUs (Intel Xeon).", "Of these, the runs added for the analysis of the shells (methods run: r²SCAN+rVV10) used 2.4 vCPU-hours.", "Of these, the runs added for the analysis of the band edges (methods run: r²SCAN+rVV10) used 1.9 vCPU-hours.", "A calculation may also rest on runs that weren't added for it."]}}